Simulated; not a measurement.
{"formula": "Ba2Zn7Ga", "space_group": "P-4m2", "property": "plasma frequency and Fermi velocity", "method": {"name": "r²SCAN", "program": "The DFT code and BoltzTraP2 26.3.1", "known_error": "In our tests on 28 metals, its plasma frequencies missed the measured ones by 13% in the median and were mostly too high, most of all in the magnets Fe and FeSn, at 1.7 and 2.6 times the measured."}, "notes": ["BoltzTraP2 interpolated the bands from 243 irreducible k-points. The sums over the Fermi surface are at 300 K, without spin–orbit coupling. The plasma frequency is Drude's, unscreened. All electrons are taken to have one mean free path λ, which isn't calculated. Correlations that make electrons heavier are left out."], "structure": {"cell": {"a": 4.494, "c": 10.885}, "sites": [["Ba", "2g", 0, 0.5, 0.2503], ["Zn", "1a", 0, 0, 0], ["Zn", "1b", 0.5, 0.5, 0], ["Zn", "1c", 0.5, 0.5, 0.5], ["Zn", "2g", 0, 0.5, 0.6227], ["Zn", "2g", 0, 0.5, 0.8816], ["Ga", "1d", 0, 0, 0.5]], "relaxed_in": "r²SCAN", "starting_structure": "a calculated one from the Alexandria database"}, "values": {"plasma_frequency_eV": 4.29, "rms_fermi_velocity_1e5_m_per_s": 4.82, "resistivity_times_mean_free_path_1e-16_ohm_m2": 14.8, "lowest_plasma_frequency_eV": 3.12, "highest_plasma_frequency_eV": 4.77, "resistivity_times_mean_free_path_along_best_axis_1e-16_ohm_m2": 11.9, "resistivity_times_mean_free_path_along_worst_axis_1e-16_ohm_m2": 29.1}, "ground_state": {"method": "r²SCAN", "program": "dft", "energy_above_hull_meV_per_atom": 73, "magnetic_order": "none"}, "notes_on_the_results": {"notes": ["The plasma frequency is 4.77 eV in the ab plane and 3.12 along c, with a root mean square of 4.29. On their own k-mesh, these sums have 0.67 states per eV and atom at the Fermi level.", "The resistivity times λ is 11.9 × 10⁻¹⁶ Ω m² in the ab plane and 29.1 along c, with a harmonic mean of 14.8."]}, "run_times": {"this_property": ["r²SCAN single point with band energies (10 atoms, 196 k-points, bands at 50 k-points): 31 s on 4 vCPUs (AMD EPYC).", "r²SCAN single point with band energies, 4 runs (10 atoms, 196 k-points): from 13 s (bands at 105 k-points) to 32 s (bands at 320 k-points) on 16 vCPUs (AMD EPYC), summing to 94 s.", "BoltzTraP2, band interpolation and Boltzmann transport, 3 runs (10 atoms, 7 bands): from 6 s (50 irreducible k-points) to 7 s (243 irreducible k-points) on 4 vCPUs (Intel Xeon), summing to 19 s.", "Together these used 28 vCPU-minutes."]}}